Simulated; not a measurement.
{"material": "amorphous SiO₂/largely crystalline HfO₂ with an oxide layer of 50% Nb and 50% Tl", "family": "dipole layers between amorphous silica and largely crystalline hafnia", "design": {"dopant": "Nb", "codopant": "Tl", "share": 50}, "added_cations_1e14_per_cm2": {"Nb": 3.63, "Tl": 3.63}, "method": "Learned potentials made this structure. NEP89 quenched the two films, and PET-MAD relaxed them, and then, with every mass set to 25 u, melted the middle of the stack at 5000 K, held it at 3200 K for 4.5 ps, cooled it to 1400 K in 9 ps and then to 100 K, and relaxed it. r²SCAN at 500 eV (PAW, Γ point, dipole correction) then relaxed it for up to 12 steps, towards 0.12 eV/Å. Atoms tagged 0 stayed where the potentials put them, and those tagged 2 moved as one body. The undoped stacks' and crystalline oxides' values were calculated beforehand in the DFT code, with the same PAW files. A threshold shift is the vacuum step of a blank, which is the same stack with a layer of HfO₂, less this stack's.", "check_against_measurements": "This method missed its check: for six elements, differences between mean shifts were 0.32 V off, where 0.25 was allowed and predicting no change gives 0.44. That supports a large change's direction, and not its size. The other quantities are unchecked. No measured shift was compared for Nb. No measured shift was compared for Tl.", "limits": "There is no silicon channel, gate metal or fixed charge, and the layer was put at the interface by hand. The potentials have no explicit long-range electrostatics. PET-MAD's energies favour large dipoles more than r²SCAN's do, so it probably exaggerates differences between layers. The slab's free faces can set its gap. The melt's height is fixed by an assumed volume for each oxide, which the added thickness mostly repeats.", "note": "This is one small glass. Its step scatters from glass to glass by 0.6 to 1.2 V, depending on the layer, so only the mean of many is a prediction. A state's shares are as the DFT code divides it among the atoms, and another division would give other shares.", "zero_of_the_shifts": "The blank only adds HfO₂ to HfO₂, which should shift nothing, yet its vacuum step lies 0.26 ± 0.05 V from that of the stack with no layer, for an unknown cause. So the zero of these shifts is unsure by about that much, and those from the blank were mostly more negative than the measured ones.", "threshold_shift_of_all_cells_V": {"mean": -0.577, "standard_error": 0.077, "cells": 125, "mean_from_the_stack_with_no_layer": -0.313}, "r2SCAN": {"vacuum_step_hafnia_less_silica_eV": -0.266, "slab_gap_eV": 3.397, "highest_filled_state_shares": {"Si": 0.0, "O": 0.95, "Hf": 0.05, "Nb": 0.0, "Tl": 0.0}, "lowest_empty_state_shares": {"Si": 0.0, "O": 0.34, "Hf": 0.03, "Nb": 0.46, "Tl": 0.17}, "threshold_shift_V": -1.826, "largest_force_left_eV_per_angstrom": 0.078, "dopants": {"Nb": {"effective_coordination_number": 4.9, "oxygen_bond_angstrom": 1.928, "share_of_its_oxygens_on_Si": 0.12, "share_of_its_oxygens_on_Hf": 0.56}, "Tl": {"effective_coordination_number": 2.94, "oxygen_bond_angstrom": 2.567, "share_of_its_oxygens_on_Si": 0.0, "share_of_its_oxygens_on_Hf": 0.73}}, "Si_O_Si_bridges": 47, "oxygens_on_one_Si": 2, "O_O_bonds": 0}, "structure_from_the_learned_potentials": {"cell_angstrom": [10.5, 10.5, 30.0], "elements": "Si O Si Si Si O O O O Si O O Si O O O O O Si O O Si O O Si Si O Si O Si O O O O Si O O Si O Si O O O Si Si O Si Si Si O Si O O O Si O O O O O O O O Si O O O O O Si O O O Hf Hf Hf Hf Hf Hf O Hf O Hf O O O O O Hf Hf O O O O Hf O O O Hf O O O O O Hf O O O O Hf Hf Hf Hf O O O O O O O O Hf O Hf O O O Hf O O O O Hf O O O O Hf O Hf O O Hf O O O O O Nb O O O O Tl Nb Tl O Nb Tl O Tl O O Nb", "tags": "11110110001110111110001100100110001001000111100100111100011001000011011112122121111121212221122221111212121121221211221111211221112211222222122211111111111111111111", "positions_angstrom": [[8.889, 8.779, 12.037], [8.607, 10.34, 12.249], [6.187, 7.61, 11.997], [2.265, 7.197, 9.695], [8.864, 7.868, 6.611], [10.238, 1.96, 11.999], [1.506, 5.973, 10.458], [5.533, 2.681, 6.948], [7.373, 4.471, 6.308], [2.384, 2.802, 9.164], [2.445, 9.266, 13.085], [9.288, 3.928, 10.582], [4.976, 4.911, 11.923], [10.433, 10.126, 8.839], [4.061, 10.127, 10.789], [8.702, 1.213, 10.021], [8.938, 8.32, 10.487], [3.366, 1.858, 9.981], [7.851, 7.474, 9.638], [9.747, 3.645, 5.659], [7.304, 3.575, 8.752], [9.928, 2.061, 6.039], [5.901, 6.097, 12.521], [10.352, 8.488, 12.584], [4.35, 5.27, 9.068], [6.373, 3.944, 7.459], [2.534, 8.197, 10.897], [0.784, 9.171, 7.827], [3.167, 4.187, 8.949], [1.853, 5.542, 12.0], [0.846, 4.312, 12.302], [6.188, 0.344, 5.929], [8.029, 0.079, 7.775], [1.421, 7.861, 8.512], [0.132, 3.326, 11.24], [2.064, 2.247, 7.7], [4.922, 0.519, 8.282], [6.081, 2.069, 12.281], [10.311, 8.581, 6.69], [8.949, 4.845, 6.441], [3.718, 6.763, 9.148], [0.745, 8.198, 14.931], [7.591, 8.039, 12.731], [8.527, 4.514, 9.301], [4.594, 0.837, 9.88], [1.906, 10.106, 7.144], [2.13, 1.106, 6.567], [8.817, 1.294, 11.63], [5.07, 1.144, 6.782], [5.334, 5.141, 7.799], [3.503, 9.058, 11.842], [4.854, 8.402, 12.46], [5.787, 1.469, 10.793], [7.949, 5.898, 9.872], [7.746, 10.481, 6.169], [3.649, 1.097, 5.984], [9.071, 6.394, 5.936], [5.248, 4.911, 10.344], [5.445, 3.526, 12.547], [9.815, 1.931, 7.668], [0.899, 1.515, 5.568], [5.628, 1.242, 13.6], [9.45, 4.824, 7.998], [9.256, 0.728, 8.607], [8.181, 7.773, 8.096], [7.981, 8.925, 5.729], [3.397, 5.107, 12.164], [7.692, 2.236, 12.309], [8.751, 1.072, 5.452], [1.208, 8.216, 13.408], [6.418, 7.828, 10.381], [1.054, 2.984, 9.989], [1.866, 1.063, 20.804], [7.033, 9.184, 24.119], [5.299, 7.58, 19.169], [8.783, 6.6, 23.02], [5.28, 1.348, 23.018], [3.572, 4.837, 20.413], [5.28, 6.597, 23.021], [1.795, 3.805, 20.649], [7.024, 4.927, 20.381], [8.734, 3.803, 20.68], [8.77, 2.355, 19.167], [3.526, 6.205, 18.947], [1.779, 10.478, 24.489], [0.034, 0.987, 18.877], [0.036, 5.191, 22.541], [7.062, 8.756, 18.805], [0.032, 9.186, 24.12], [1.78, 6.598, 23.025], [0.028, 10.44, 22.536], [7.058, 0.965, 18.873], [3.557, 3.287, 18.902], [3.529, 10.435, 22.534], [0.032, 3.934, 24.122], [7.032, 2.461, 22.73], [1.779, 2.784, 24.545], [8.726, 6.329, 20.839], [8.76, 7.519, 19.134], [1.693, 9.019, 20.694], [1.57, 2.432, 17.112], [8.783, 8.035, 24.547], [0.005, 3.502, 18.97], [5.28, 10.476, 24.49], [7.062, 10.144, 20.394], [0.032, 7.716, 22.73], [3.522, 0.55, 18.543], [1.647, 6.688, 13.094], [8.779, 10.477, 24.494], [3.532, 10.187, 20.475], [8.782, 1.348, 23.019], [3.532, 9.184, 24.118], [0.021, 10.171, 20.401], [1.781, 8.038, 24.548], [5.189, 1.092, 20.741], [5.325, 9.04, 20.633], [7.033, 10.434, 22.534], [3.53, 7.71, 22.732], [5.315, 6.322, 20.859], [0.04, 8.777, 18.744], [4.837, 8.35, 17.138], [5.388, 2.349, 19.016], [0.031, 2.468, 22.727], [1.72, 2.375, 19.159], [1.802, 6.266, 20.946], [7.032, 7.711, 22.731], [8.778, 5.226, 24.491], [1.763, 7.454, 19.326], [8.784, 1.066, 20.851], [9.006, 2.187, 17.08], [5.281, 2.784, 24.544], [3.528, 5.183, 22.538], [0.009, 4.888, 20.458], [5.331, 3.777, 20.58], [7.029, 5.185, 22.536], [3.53, 2.461, 22.73], [5.279, 5.226, 24.494], [3.53, 3.933, 24.121], [8.783, 2.785, 24.547], [1.778, 1.35, 23.016], [3.4, 2.828, 14.813], [5.282, 8.035, 24.545], [7.032, 3.932, 24.119], [1.781, 5.227, 24.501], [9.112, 7.524, 16.997], [3.896, 10.462, 15.692], [0.003, 2.054, 14.829], [9.55, 10.115, 16.245], [0.136, 1.367, 16.464], [7.057, 3.509, 18.81], [1.998, 7.931, 17.234], [3.465, 8.676, 19.117], [8.816, 9.023, 20.578], [8.56, 3.493, 15.039], [4.608, 1.636, 15.25], [2.039, 4.572, 15.967], [1.465, 10.27, 16.732], [3.276, 9.486, 17.25], [7.072, 10.268, 16.631], [0.058, 6.276, 19.001], [6.844, 6.851, 15.951], [5.397, 2.202, 16.829], [6.988, 6.277, 18.809], [0.116, 8.645, 16.666]]}, "structure_after_r2SCAN": {"cell_angstrom": [10.5, 10.5, 30.0], "elements": "Si O Si Si Si O O O O Si O O Si O O O O O Si O O Si O O Si Si O Si O Si O O O O Si O O Si O Si O O O Si Si O Si Si Si O Si O O O Si O O O O O O O O Si O O O O O Si O O O Hf Hf Hf Hf Hf Hf O Hf O Hf O O O O O Hf Hf O O O O Hf O O O Hf O O O O O Hf O O O O Hf Hf Hf Hf O O O O O O O O Hf O Hf O O O Hf O O O O Hf O O O O Hf O Hf O O Hf O O O O O Nb O O O O Tl Nb Tl O Nb Tl O Tl O O Nb", "tags": "11110110001110111110001100100110001001000111100100111100011001000011011112122121111121212221122221111212121121221211221111211221112211222222122211111111111111111111", "positions_angstrom": [[8.922, 8.753, 12.057], [8.69, 10.325, 12.253], [6.197, 7.624, 11.997], [2.269, 7.205, 9.701], [8.864, 7.868, 6.611], [10.267, 1.964, 12.0], [1.521, 5.989, 10.48], [5.533, 2.681, 6.948], [7.373, 4.471, 6.308], [2.384, 2.802, 9.164], [2.443, 9.279, 13.078], [9.3, 3.929, 10.578], [4.996, 4.906, 11.915], [10.433, 10.126, 8.839], [4.061, 10.13, 10.781], [8.717, 1.208, 10.024], [8.97, 8.301, 10.499], [3.375, 1.862, 9.974], [7.867, 7.479, 9.647], [9.747, 3.645, 5.659], [7.304, 3.575, 8.752], [9.928, 2.061, 6.039], [5.903, 6.109, 12.498], [10.356, 8.404, 12.643], [4.35, 5.27, 9.068], [6.373, 3.944, 7.459], [2.537, 8.222, 10.884], [0.784, 9.171, 7.827], [3.167, 4.187, 8.949], [1.877, 5.546, 12.02], [0.848, 4.33, 12.303], [6.188, 0.344, 5.929], [8.029, 0.079, 7.775], [1.421, 7.861, 8.512], [0.143, 3.335, 11.248], [2.064, 2.247, 7.7], [4.922, 0.519, 8.282], [6.115, 2.063, 12.299], [10.311, 8.581, 6.69], [8.949, 4.845, 6.441], [3.718, 6.763, 9.148], [0.844, 8.236, 14.996], [7.598, 8.05, 12.726], [8.527, 4.514, 9.306], [4.602, 0.842, 9.888], [1.906, 10.106, 7.144], [2.13, 1.106, 6.567], [8.855, 1.283, 11.635], [5.07, 1.144, 6.782], [5.334, 5.141, 7.799], [3.502, 9.068, 11.843], [4.858, 8.412, 12.446], [5.792, 1.464, 10.808], [7.951, 5.899, 9.87], [7.746, 10.481, 6.169], [3.649, 1.097, 5.984], [9.071, 6.394, 5.936], [5.255, 4.908, 10.334], [5.496, 3.531, 12.535], [9.815, 1.931, 7.668], [0.899, 1.515, 5.568], [5.69, 1.248, 13.625], [9.45, 4.824, 7.998], [9.256, 0.728, 8.607], [8.181, 7.773, 8.096], [7.981, 8.925, 5.729], [3.412, 5.072, 12.154], [7.726, 2.219, 12.298], [8.751, 1.072, 5.452], [1.238, 8.208, 13.458], [6.436, 7.846, 10.378], [1.059, 2.99, 9.992], [2.005, 1.12, 20.892], [7.172, 9.231, 24.21], [5.424, 7.643, 19.281], [8.922, 6.647, 23.111], [5.42, 1.396, 23.108], [3.708, 4.884, 20.504], [5.42, 6.645, 23.112], [1.932, 3.852, 20.747], [7.163, 4.974, 20.468], [8.87, 3.851, 20.761], [8.912, 2.414, 19.245], [3.665, 6.265, 19.044], [1.919, 10.526, 24.579], [0.179, 1.043, 18.962], [0.175, 5.239, 22.631], [7.198, 8.816, 18.906], [0.171, 9.234, 24.21], [1.92, 6.646, 23.115], [0.168, 10.488, 22.626], [7.196, 1.022, 18.952], [3.693, 3.352, 18.99], [3.669, 10.483, 22.624], [0.171, 3.982, 24.212], [7.172, 2.508, 22.82], [1.918, 2.832, 24.636], [8.861, 6.38, 20.922], [8.903, 7.584, 19.239], [1.825, 9.073, 20.793], [1.719, 2.478, 17.2], [8.922, 8.083, 24.638], [0.15, 3.565, 19.058], [5.42, 10.524, 24.581], [7.2, 10.207, 20.483], [0.172, 7.764, 22.82], [3.67, 0.599, 18.628], [1.714, 6.693, 13.121], [8.919, 10.525, 24.585], [3.67, 10.25, 20.571], [8.922, 1.396, 23.11], [3.671, 9.232, 24.209], [0.158, 10.229, 20.496], [1.921, 8.086, 24.639], [5.33, 1.147, 20.824], [5.459, 9.098, 20.73], [7.173, 10.482, 22.625], [3.67, 7.758, 22.823], [5.456, 6.371, 20.944], [0.177, 8.841, 18.837], [4.968, 8.398, 17.236], [5.533, 2.41, 19.1], [0.17, 2.516, 22.817], [1.854, 2.435, 19.257], [1.943, 6.315, 21.032], [7.172, 7.758, 22.821], [8.918, 5.274, 24.582], [1.9, 7.512, 19.427], [8.925, 1.119, 20.93], [9.17, 2.265, 17.157], [5.421, 2.832, 24.634], [3.667, 5.231, 22.629], [0.148, 4.943, 20.549], [5.473, 3.823, 20.666], [7.168, 5.232, 22.626], [3.67, 2.509, 22.821], [5.419, 5.273, 24.584], [3.67, 3.98, 24.212], [8.922, 2.833, 24.638], [1.918, 1.398, 23.107], [3.526, 2.864, 14.886], [5.421, 8.083, 24.635], [7.171, 3.98, 24.21], [1.921, 5.275, 24.591], [9.246, 7.576, 17.098], [4.018, 10.503, 15.78], [0.158, 2.064, 14.888], [9.692, 10.166, 16.357], [0.29, 1.414, 16.538], [7.195, 3.572, 18.884], [2.13, 7.975, 17.327], [3.593, 8.732, 19.223], [8.956, 9.078, 20.676], [8.652, 3.461, 15.098], [4.732, 1.669, 15.317], [2.336, 4.604, 16.164], [1.608, 10.309, 16.831], [3.418, 9.533, 17.35], [7.204, 10.268, 16.694], [0.198, 6.337, 19.097], [6.987, 6.67, 16.246], [5.521, 2.256, 16.884], [7.126, 6.332, 18.885], [0.255, 8.69, 16.77]]}, "run_times": ["melt and quench of 2 cells with the learned potential PET-MAD, 64 runs (164 atoms): 2,164 to 11,485 s each on 4 vCPUs (AMD EPYC, Intel Xeon).", "r²SCAN relaxation, 126 runs (164 atoms): 118 to 1,470 s each on 16 vCPUs (AMD EPYC, Intel Xeon).", "HSE06 single point, 4 runs (164 atoms): 446 to 1,003 s each on 16 vCPUs (AMD EPYC, Intel Xeon)."]}